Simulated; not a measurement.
{"step": "Al(CH3CH(CH2)CH3)2I* → Al(CH3CH(CH2)CH3)2* + I*", "abbreviations": {"CH3CH(CH2)CH3": "isobutyl, C4H9"}, "face": "η₂-CuAl(001)", "about": "Part of a network of reactions for the thermal atomic layer deposition of CuAl on itself. The slab was cut from the crystal at rev-vdW-DF2's lattice (a = 12.064, b = 4.085, c = 6.914 Å), and is 11.3 Å thick, with its lowest 70% of atoms held and Al and Cu outermost. That cell is monoclinic, with β = 124.9°. In rev-vdW-DF2 it had the lowest surface energy of 43 endings of 6 low-index faces that aren't polar, each in its smallest cell, at chemical potentials midway between those of the film's equilibria with its two neighbouring solids. In rev-vdW-DF2's tests of this slab with Cl, CO and an adatom, a finer k-mesh than the energies' moved an energy of adsorption by up to 0.02 eV (1.6%), a wider cell (where the site was the same) by 0.01 eV (1.1%), and more held layers by 0.05 eV (3.6%), where the percentages are of those energies' mean size. The film is taken to be this form of the crystal, though it may grow in another, or be amorphous.", "method": "Plane-wave PAW DFT in our DFT code. rev-vdW-DF2 made the structures and vibrations, from starts that learned potentials proposed, and r²SCAN+rVV10, optB88-vdW and RPBE are single points on those structures. optB88-vdW is close kin to rev-vdW-DF2, so their agreement shows little, and RPBE has no dispersion, so it binds large fragments too weakly. A star marks what is adsorbed. Each fragment is alone in its cell on a clean face, where a film that grows is crowded and rough. Energies are electronic, with no zero-point energy unless they say so. The slab is Al72Cu66, with its lowest 96 atoms held, in a cell of 1.48 nm² by 30 Å, with a dipole correction. Its k-mesh is 2×2 shifted for structures and 3×3 shifted for energies, which are extrapolated from a Gaussian smearing of 0.2 eV. Each energy had a search for lower electronic states. rev-vdW-DF2's also tested for a magnet, and the other methods have spin only where it found one. Wavenumbers are with the slab held still, so by the reduced mass the stretch of a bond to one of its atoms is too low, by up to about half where that atom is much the lighter. Reactants and products are each at their lowest found, and apart, from runs that aren't among those timed here. Free molecules and solids were relaxed in rev-vdW-DF2 too, in cells and meshes of their own, and each method has one cutoff for them and the slab. Atoms count as bonded within 1.22 times the sum of their covalent radii plus 0.1 Å, and hollows of different stacking aren't told apart.", "search": "The learned potential PET-MAD began 18 scans and 40 guesses with the bonds half made, and refined the lowest, which it also tried at 24 other places. Another learned potential climbed from 32 copies of the lowest tops. DFT tried 3 of the lowest paths, and a lower one may exist. Moves between sites and conformers are taken to be faster than the step. One calculator jumped between all these structures, which is the likely cause of any warning on its trajectory's energy.", "known_errors": ["Against 15 barriers of small molecules on Ru, Rh, Ir and NiAl, derived from measurements (three are those of functionals that match molecular beams, one of them RPBE), the mean absolute error was 0.41 eV (46% of the mean size) in rev-vdW-DF2, 0.50 (55%) in r²SCAN+rVV10, 0.35 (39%) in optB88-vdW and 0.16 (18%) in RPBE. On average rev-vdW-DF2 put the 7 from the gas 0.56 eV (77%) too low, the 5 splittings on the surface 0.29 eV (31%) too low and the 3 recombinations 0.28 eV (22%) too high. In rev-vdW-DF2, 29 differences between them of over 0.2 eV (0.87 on average) were 58% off, and 86% had the right sign. So rev-vdW-DF2 missed our pass mark (0.2 eV and 25%, with differences under 50% off and 85% right in sign). RPBE met it. Trends between faces are barely tested. No measured case had a halogen, a precursor or a large ligand, or was on Mo or a silicide.", "In all 26 whole reactions that were checked against tabulated enthalpies (of metal halides, carbonyls and RuO₄), all four methods put the way from the gaseous precursor to the film too far uphill, by a mean 1.6 to 1.9 eV a molecule (47% to 57% of the mean size). Their spread doesn't show this error, and how it's shared among the steps is unknown.", "A random 162 steps were searched again on PET-MAD alone, about three times as hard and from another seed. In rev-vdW-DF2 its top was over 0.1 eV lower (about 14% of a typical barrier) in 24, and that much higher in 11. Only 10 of the lower ones were converged saddles that lead to the products, and those were at most 0.5 eV lower.", "As a test of the program alone, VASP made r²SCAN+rVV10 single points on the same structures for 1099 steps of smaller fragments without spin. Its barriers differed from our DFT code's by a mean 0.004 eV (0.6% of their mean size), and by at most 0.03."], "outcome": "The top is a saddle that was converged on DFT's forces, with a negative curvature along its mode. DFT relaxations from its two sides gave the structures before and after it. Those could stop at 0.05 eV/Å, so either may be a shelf and no true minimum.", "top_above_the_reactants_eV": {"rev-vdW-DF2": 0.2, "r²SCAN+rVV10": 0.36, "optB88-vdW": 0.13, "RPBE": 0.26, "range": "0.23 eV, 97% of their mean size (0.23 eV without RPBE)"}, "top_above_the_free_molecule_eV": {"rev-vdW-DF2": -1.77, "r²SCAN+rVV10": -1.79, "optB88-vdW": -1.96, "RPBE": -0.13, "range": "1.83 eV, 130% of their mean size (0.19 eV without RPBE)", "signs": "agree"}, "reaction_energy_eV": {"rev-vdW-DF2": -0.01, "r²SCAN+rVV10": 0.11, "optB88-vdW": -0.01, "RPBE": 0.0, "range": "0.12 eV, of values near zero (0.12 eV without RPBE)", "signs": "too near zero to tell"}, "rates": {"about": "By transition-state theory, at kT/h over the highest in free energy of the top and the two sides, with no tunnelling, diffusion or count of equivalent paths. Where two fragments meet, a constant is per site, and is to be multiplied by both coverages. The adsorbate's atoms vibrate harmonically on a rigid slab, with imaginary modes and those under 50 cm⁻¹ raised to that, which understates the entropy of what is loosely bound.", "°C": [200, 300, 400], "forward": {"rev-vdW-DF2_zero_point_change_to_the_top_eV": -0.05, "rev-vdW-DF2_prefactor_over_the_top_at_300_°C_per_s": "5.0e+12", "log10_rate_constant_per_s": {"rev-vdW-DF2": [11.0, 11.4, 11.6], "r²SCAN+rVV10": [9.4, 10.0, 10.4], "optB88-vdW": [11.8, 12.0, 12.1], "RPBE": [10.4, 10.8, 11.1], "range": [2.4, 2.0, 1.7], "range_without_RPBE": [2.4, 2.0, 1.7]}}, "backward": {"rev-vdW-DF2_zero_point_change_to_the_top_eV": -0.03, "rev-vdW-DF2_prefactor_over_the_top_at_300_°C_per_s": "2.7e+12", "log10_rate_constant_per_s": {"rev-vdW-DF2": [10.4, 10.8, 11.1], "r²SCAN+rVV10": [10.0, 10.5, 10.8], "optB88-vdW": [11.2, 11.4, 11.6], "RPBE": [10.0, 10.4, 10.7], "range": [1.2, 1.0, 0.9], "range_without_RPBE": [1.2, 0.9, 0.8]}}, "from_the_gas": {"about": "Of an ideal gas that is trapped at every collision, and then either leaves or takes this step, on 15 sites a nm².", "collisions_per_site_and_s_at_10_Pa": [4900.0, 4500.0, 4100.0], "log10_chance_per_collision": {"rev-vdW-DF2": [0.0, 0.0, 0.0], "r²SCAN+rVV10": [0.0, 0.0, 0.0], "optB88-vdW": [0.0, 0.0, 0.0], "RPBE": [-4.9, -5.1, -5.2], "range": [4.9, 5.1, 5.2], "range_without_RPBE": [0.0, 0.0, 0.0]}}}, "in_rev-vdW-DF2": {"apart": {"Al(CH3CH(CH2)CH3)2I*": "Al to 1 Al and 1 Cu; C to 1 Al; I to 1 Al", "Al(CH3CH(CH2)CH3)2*": "Al to 3 Al and 2 Cu; C to 1 Al", "I*": "I to 2 Al"}, "along_the_path": {"before": {"eV_against_the_top_on_the_structures_mesh": -0.24, "parting_Al1–I28_Å": 2.84, "bonded": "Al to 1 Cu; I to 1 Al"}, "top": {"eV_against_the_top_on_the_structures_mesh": 0.0, "parting_Al1–I28_Å": 4.08, "bonded": "Al to 1 Cu; I to 1 Al"}, "after": {"eV_against_the_top_on_the_structures_mesh": -0.02, "parting_Al1–I28_Å": 4.71, "bonded": "Al to 1 Al and 1 Cu; I to 2 Al"}}, "at_the_top": {"bonds_to_the_slab_Å": {"Al1–Cu(s)": [2.39], "I28–Al(s)": [2.71]}, "own_bonds_Å": {"Al1–C2": 2.0, "C2–C5": 1.54, "C5–C7": 1.53, "C5–C11": 1.53, "Al1–C15": 2.0, "C15–C18": 1.53, "C18–C20": 1.53, "C18–C24": 1.53}, "bader_charge_e": -0.33, "bader_charges_e": {"Al1": 1.95, "C2": -0.67, "C5": 0.08, "C7": 0.01, "C11": 0.02, "C15": -0.66, "C18": 0.09, "C20": 0.02, "C24": 0.01, "I28": -0.7}, "work_function_eV": {"clean": 4.1, "with_it": 4.09}, "d_band_centre_of_the_bonded_atoms_when_clean_eV": -3.42, "largest_move_of_a_slab_atom_Å": 0.36, "wavenumbers_cm-1": "25i 33 42 45 50 66 73 77 82 84 96 102 136 172 190 206 240 241 264 268 326 341 370 377 417 433 543 600 618 655 791 812 876 887 926 935 938 943 980 997 1033 1038 1112 1139 1146 1156 1162 1176 1239 1252 1271 1282 1343 1345 1360 1363 1381 1385 1419 1424 1427 1432 1440 1442 1443 1448 2540 2723 2877 2882 2894 2911 2917 2919 2920 2936 2958 2972 2978 2981 2989 2990 2991 2992", "structure_Å": "Al1 0.00 0.00 2.39; C2 -1.73 0.38 3.31; H3 -1.56 0.38 4.41; H4 -2.05 1.42 3.07; C5 -2.88 -0.60 2.99; H6 -3.01 -0.60 1.88; C7 -2.53 -2.03 3.41; H8 -3.34 -2.73 3.16; H9 -1.62 -2.40 2.90; H10 -2.35 -2.08 4.49; C11 -4.21 -0.15 3.60; H12 -4.14 -0.13 4.70; H13 -5.03 -0.84 3.32; H14 -4.49 0.85 3.26; C15 1.41 -0.88 3.50; H16 1.43 -0.38 4.49; H17 0.94 -1.87 3.68; C18 2.84 -1.06 2.98; H19 2.81 -1.11 1.85; C20 3.48 -2.38 3.41; H21 2.86 -3.24 3.11; H22 3.59 -2.41 4.51; H23 4.48 -2.51 2.97; C24 3.73 0.13 3.31; H25 3.30 1.08 2.94; H26 4.74 0.01 2.88; H27 3.83 0.23 4.41; I28 1.70 3.71 2.53; Cu(s) 0.16 0.22 0.02; Al(s) 0.93 2.63 0.16"}}, "notes": ["Whatever has over nine atoms other than H is in a wider cell than the rest. Each energy is taken against its own cell's clean slab.", "No barrier was sought between the gas and its adsorbed state."], "run_times": ["a search for a fragment's poses with the learned potential PET-MAD (166 atoms): 1,712 s on 16 vCPUs (AMD EPYC).", "a search for a step's saddles with the learned potential PET-MAD (166 atoms): 3,161 s on 16 vCPUs (Intel Xeon).", "rev-vdW-DF2 search for a saddle and its ends in our DFT code, with the learned potential PET-MAD choosing the steps, 2 runs (166 atoms): 418 to 1,398 s each on 16 vCPUs (AMD EPYC).", "rev-vdW-DF2 relaxation of a slab in our DFT code (138 atoms): 83 s on 16 vCPUs (AMD EPYC).", "rev-vdW-DF2 single point on a slab in our DFT code, with a search for lower electronic states, 3 runs (138 to 166 atoms): 58 to 892 s each on 16 vCPUs (AMD EPYC, Intel Xeon).", "r²SCAN+rVV10 single point on a slab in our DFT code, with a search for lower electronic states, 2 runs (138 to 166 atoms): 311 to 868 s each on 16 vCPUs (AMD EPYC, Intel Xeon).", "optB88-vdW single point on a slab in our DFT code, with a search for lower electronic states, 2 runs (138 to 166 atoms): 102 to 238 s each on 16 vCPUs (AMD EPYC, Intel Xeon).", "RPBE single point on a slab in our DFT code, with a search for lower electronic states, 2 runs (138 to 166 atoms): 124 to 166 s each on 16 vCPUs (AMD EPYC, Intel Xeon).", "searches for saddles and their ends with a learned potential, and not DFT (166 atoms): 20 s on one shared H100.", "rev-vdW-DF2 force constants of an adsorbate by finite differences in our DFT code, 5 runs (166 atoms): 1,199 to 2,451 s each on 16 vCPUs (AMD EPYC, Intel Xeon)."]}